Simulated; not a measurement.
{"material": "ScRh₃ on ZnO(10-10)", "family": "contacts to zinc oxide and gallium oxide", "design": {"semiconductor": "ZnO", "face": "(10-10)", "contact": "ScRh3"}, "name": "ScRh₃ on ZnO(10-10)", "semiconductor": "ZnO", "semiconductor_face": "(10-10)", "contact": "ScRh3", "contact_structure": "relaxed from COD 2310176", "contact_space_group": "Pm-3m", "spin": "none, so any magnetic order is left out", "terminating_element": null, "segregated_element": null, "method": "Periodic cells of alternating semiconductor and contact, each with two interfaces and its own orientation of the contact, which takes the strain. The learned potential PET-MAD chose each cell's endings and arrangement. Our DFT code then relaxed all but the semiconductor's middle in r²SCAN (PAW, 480 eV). A barrier joins r²SCAN's Fermi level to the bulk's HSE06 band edges through the electrostatic potential in that middle, with spin–orbit coupling in the valence edge. It and the interface energy are means of the cell's two interfaces. The interface energy is against the bulk semiconductor and the strained contact, whose strain energy is the learned potential's, at the chemical potentials given, which are in the middle of any range that is left free, and against the pure element for any added atoms. That with no reservoir has each cell at the potentials that favour it least, of those that the two crystals allow. A relaxation has settled once its forces are under 0.12 eV/Å and the next step promises under 0.03 eV, or once they are under 0.35 eV/Å and two steps have gained under 0.03 eV.", "check_against_measurements": {"summary": "This method failed its comparison with measurements on such contacts. Against published electron barriers of 28 contacts on ZnO and β-Ga₂O₃, it was 0.57 eV off (root mean square), and 0.28 eV too low on average. The difference between two contacts was 0.75 eV off, which is worse than the 0.25 eV of predicting none, as it makes barriers vary with the metal far more than measured ones do. Compounds and interface energies are unchecked. That comparison came before the search was made to favour stoichiometric faces, and a rerun of most of its cases was still worse than predicting none. The calculated gaps of ZnO and β-Ga₂O₃ are only 2.50 and 4.19 eV, against a measured 3.35 (as quoted in Allen's thesis, University of Canterbury, 2008) and 4.88 (as quoted by Mock et al., Physical Review B 96, 245205, 2017), so hole barriers are probably too low. So these values are this method's, and aren't known to be a real contact's.", "properties": {}}, "notes": ["every interface is clean and at 0 K; the search lets the outer 3 to 4 Å of each crystal mix, which for a reactive metal can take up most or all of the contact, as that may be only 11 Å thick", "the search is short and can miss the lowest arrangement, and the barriers have no image lowering or band bending", "the k-mesh is shifted to leave out the zone's centre, so states at a band's very edge aren't sampled; a negative barrier means that the Fermi level lies in the band, and its size is rough", "VASP supplied the band edges' small steps from the k-mesh to the true extrema, and the spin–orbit shift", "in choosing the cells, any more or less O than a stoichiometric face has was priced at whichever end of the semiconductor's range of chemical potentials favours it least"], "caution": "Some of these results are doubtful; see the notes after them.", "electron_barrier_eV": -0.35, "hole_barrier_eV": 2.84, "hse06_band_gap_eV": 2.5, "interface_energy_J_per_m2": -1.2, "interface_energy_with_no_reservoir_J_per_m2": 0.23, "values_are": "means over the cells", "cells_without_a_result": 0, "barrier_standard_error_eV": 0.42, "barrier_standard_error_is": "from the difference between a cell's two interfaces", "chemical_potentials_against_the_elements_eV": {"Zn": -1.64, "O": -1.64, "Sc": -1.31, "Rh": -0.44}, "cells": [{"contact_face": "(111)", "contact_strains_percent": [1.8, -5.2], "area_angstrom2": 50.8, "formula": "O48Rh28Sc15Zn47", "electron_barrier_eV": -0.35, "hole_barrier_eV": 2.84, "interface_energy_J_per_m2": -1.2, "rough_electron_barriers_at_the_semiconductors_upper_and_lower_faces_from_the_field_in_its_middle_eV": [0.08, -0.77], "k_mesh": [6, 4, 1], "largest_force_eV_per_angstrom": 0.049, "relaxation_settled": true, "thickest_mixed_layer_angstrom": 2.7, "contact_atoms": 43, "contact_atoms_over_3.6_angstrom_from_the_semiconductors": 16, "structure_from_the_learned_potential": {"lattice_angstrom": [[0.0, 5.226, 0.0], [-9.716, 0.0, 0.0], [-2.702, -1.511, 35.693]], "species": ["Rh", "Sc", "Rh", "Rh", "Rh", "Rh", "Sc", "Rh", "Zn", "Rh", "Zn", "Zn", "Rh", "Rh", "Sc", "Sc", "Sc", "O", "Sc", "O", "O", "O", "O", "Zn", "Zn", "Zn", "O", "Zn", "O", "O", "Zn", "O", "Zn", "O", "O", "O", "Zn", "Zn", "Zn", "Zn", "O", "Zn", "O", "Zn", "O", "Zn", "O", "Zn", "O", "Zn", "O", "Zn", "O", "Zn", "O", "Zn", "O", "Zn", "O", "Zn", "O", "Zn", "O", "Zn", "O", "Zn", "O", "Zn", "O", "Zn", "O", "Zn", "O", "Zn", "O", "Zn", "O", "Zn", "O", "Zn", "O", "Zn", "O", "Zn", "O", "Zn", "O", "Zn", "Zn", "O", "O", "O", "Zn", "O", "Zn", "Zn", "Zn", "O", "O", "Zn", "O", "O", "O", "Zn", "Zn", "Sc", "O", "O", "Sc", "Sc", "O", "Rh", "Zn", "Zn", "Rh", "Rh", "Sc", "Rh", "Sc", "Rh", "Rh", "Rh", "Rh", "Rh", "Sc", "Sc", "Rh", "Rh", "Rh", "Rh", "Rh", "Rh", "Sc", "Sc", "Rh", "Rh", "Rh", "Rh"], "cartesian_positions_angstrom": [[-3.684, 5.78, -15.267], [-8.592, 5.878, -15.193], [-1.278, 4.457, -15.101], [-6.154, 1.907, -14.882], [-1.279, 1.839, -15.012], [-6.06, 4.484, -15.071], [-3.666, 3.154, -14.83], [-8.58, 3.286, -14.74], [-2.434, 5.583, -13.13], [-4.889, 5.871, -12.963], [-7.199, -0.239, -12.946], [-0.806, 3.081, -12.875], [0.063, 0.325, -12.725], [-5.39, 3.145, -12.561], [-7.797, 2.406, -12.377], [-1.526, 0.756, -10.594], [-4.863, 5.208, -10.559], [-1.571, 2.714, -10.298], [-8.227, -0.195, -10.363], [-4.882, 3.207, -10.331], [-8.103, 3.028, -10.308], [-3.246, 0.529, -9.455], [-6.527, 0.51, -9.443], [-3.275, 2.675, -9.374], [-6.429, 2.516, -9.346], [-9.685, 2.597, -9.206], [-0.01, 0.491, -9.246], [-3.241, 5.196, -7.502], [-3.247, 3.209, -7.513], [-6.476, 3.174, -7.52], [-6.472, 5.153, -7.45], [-9.703, 3.192, -7.401], [-0.017, 5.165, -7.317], [-4.86, 0.596, -6.589], [-8.07, 0.586, -6.543], [-1.66, 0.605, -6.543], [-1.658, 2.582, -6.508], [-4.85, 2.578, -6.528], [-8.059, 2.56, -6.49], [-4.856, 0.004, -4.654], [-4.859, 3.246, -4.706], [-1.626, -0.003, -4.627], [-1.621, 3.246, -4.687], [-8.093, -0.007, -4.62], [-8.093, 3.245, -4.682], [-6.478, 2.62, -3.74], [-6.478, 0.64, -3.74], [-3.239, 2.62, -3.74], [-3.239, 0.64, -3.74], [0.0, 2.62, -3.74], [0.0, 0.64, -3.74], [-3.239, 0.008, -1.87], [-3.239, 3.253, -1.87], [0.0, 0.008, -1.87], [0.0, 3.253, -1.87], [-6.478, 0.008, -1.87], [-6.478, 3.253, -1.87], [-4.858, 2.62, -0.935], [-4.858, 0.64, -0.935], [-1.619, 2.62, -0.935], [-1.619, 0.64, -0.935], [-8.097, 2.62, -0.935], [-8.097, 0.64, -0.935], [-1.619, 0.008, 0.935], [-1.619, 3.253, 0.935], [-8.097, 0.008, 0.935], [-8.097, 3.253, 0.935], [-4.858, 0.008, 0.935], [-4.858, 3.253, 0.935], [-3.239, 2.62, 1.87], [-3.239, 0.64, 1.87], [0.0, 2.62, 1.87], [0.0, 0.64, 1.87], [-6.478, 2.62, 1.87], [-6.478, 0.64, 1.87], [0.0, 0.008, 3.74], [0.0, 3.253, 3.74], [-6.478, 0.008, 3.74], [-6.478, 3.253, 3.74], [-3.239, 0.008, 3.74], [-3.239, 3.253, 3.74], [-1.625, 2.614, 4.647], [-1.605, 0.632, 4.698], [-8.099, 2.601, 4.634], [-8.101, 0.622, 4.707], [-4.852, 2.617, 4.634], [-4.864, 0.644, 4.662], [-4.895, 5.248, 6.52], [-1.548, 5.224, 6.558], [-4.821, 3.273, 6.506], [-1.64, 3.243, 6.535], [-8.135, 3.222, 6.521], [-8.124, 5.208, 6.57], [-3.232, 0.656, 7.368], [-6.457, 2.632, 7.322], [-0.046, 2.526, 7.385], [-3.243, 2.622, 7.464], [-6.501, 0.664, 7.481], [-9.677, 0.558, 7.664], [-3.202, 5.25, 9.188], [-6.392, 3.432, 9.152], [-0.106, 3.26, 9.221], [-3.331, 3.279, 9.442], [-6.681, 0.197, 9.425], [-8.084, 2.535, 9.8], [0.011, 5.207, 9.808], [-1.679, 0.912, 9.971], [-4.795, 0.72, 10.053], [-5.052, 2.64, 10.437], [-1.733, 2.744, 10.63], [-0.757, 4.216, 11.524], [-7.671, 1.131, 11.692], [-4.91, -0.031, 11.864], [-7.719, 3.858, 11.889], [-6.209, 4.387, 13.816], [-3.767, 3.124, 13.168], [-1.295, 4.371, 13.422], [-1.32, 1.758, 13.886], [-6.101, 1.807, 13.833], [-8.637, 2.884, 13.94], [-8.629, 5.557, 13.971], [-3.642, 5.777, 13.897], [-2.221, 2.962, 16.013], [-7.057, 5.596, 16.115], [-9.488, 1.645, 16.222], [-4.619, 4.235, 15.978], [-9.573, 4.25, 16.097], [-4.625, 1.635, 16.128], [-2.187, 5.574, 16.098], [-7.07, 2.973, 16.11], [-10.363, 5.611, 18.429], [-5.508, 2.952, 18.311], [-7.996, 4.294, 18.308], [-3.04, 1.654, 18.384], [-7.903, 1.663, 18.465], [-3.103, 4.263, 18.279], [-10.363, 2.975, 18.407], [-5.499, 5.585, 18.34]]}, "structure_relaxed_in_r2scan": {"lattice_angstrom": [[0.0, 5.226, 0.0], [-9.716, 0.0, 0.0], [-2.703, -1.534, 35.699]], "species": ["Rh", "Sc", "Rh", "Rh", "Rh", "Rh", "Sc", "Rh", "Zn", "Rh", "Zn", "Zn", "Rh", "Rh", "Sc", "Sc", "Sc", "O", "Sc", "O", "O", "O", "O", "Zn", "Zn", "Zn", "O", "Zn", "O", "O", "Zn", "O", "Zn", "O", "O", "O", "Zn", "Zn", "Zn", "Zn", "O", "Zn", "O", "Zn", "O", "Zn", "O", "Zn", "O", "Zn", "O", "Zn", "O", "Zn", "O", "Zn", "O", "Zn", "O", "Zn", "O", "Zn", "O", "Zn", "O", "Zn", "O", "Zn", "O", "Zn", "O", "Zn", "O", "Zn", "O", "Zn", "O", "Zn", "O", "Zn", "O", "Zn", "O", "Zn", "O", "Zn", "O", "Zn", "Zn", "O", "O", "O", "Zn", "O", "Zn", "Zn", "Zn", "O", "O", "Zn", "O", "O", "O", "Zn", "Zn", "Sc", "O", "O", "Sc", "Sc", "O", "Rh", "Zn", "Zn", "Rh", "Rh", "Sc", "Rh", "Sc", "Rh", "Rh", "Rh", "Rh", "Rh", "Sc", "Sc", "Rh", "Rh", "Rh", "Rh", "Rh", "Rh", "Sc", "Sc", "Rh", "Rh", "Rh", "Rh"], "cartesian_positions_angstrom": [[-3.706, 5.794, -15.277], [-8.648, 5.887, -15.244], [-1.307, 4.478, -15.062], [-6.187, 1.892, -14.932], [-1.309, 1.846, -15.06], [-6.086, 4.506, -15.082], [-3.661, 3.172, -14.832], [-8.593, 3.29, -14.739], [-2.475, 5.708, -13.117], [-4.959, 5.849, -13.017], [-7.243, -0.253, -12.976], [-0.81, 3.032, -12.893], [0.039, 0.298, -12.726], [-5.38, 3.149, -12.612], [-7.76, 2.396, -12.402], [-1.53, 0.763, -10.576], [-4.866, 5.215, -10.571], [-1.562, 2.729, -10.291], [-8.219, -0.185, -10.388], [-4.875, 3.217, -10.336], [-8.057, 3.032, -10.329], [-3.261, 0.551, -9.452], [-6.52, 0.518, -9.436], [-3.27, 2.685, -9.378], [-6.406, 2.519, -9.336], [-9.653, 2.599, -9.241], [0.01, 0.505, -9.255], [-3.239, 5.208, -7.513], [-3.24, 3.225, -7.514], [-6.473, 3.19, -7.516], [-6.466, 5.168, -7.465], [-9.692, 3.2, -7.43], [-0.012, 5.172, -7.337], [-4.855, 0.611, -6.587], [-8.067, 0.595, -6.546], [-1.653, 0.616, -6.55], [-1.644, 2.594, -6.524], [-4.845, 2.594, -6.532], [-8.058, 2.57, -6.498], [-4.856, 0.008, -4.671], [-4.858, 3.25, -4.694], [-1.627, 0.001, -4.646], [-1.62, 3.249, -4.685], [-8.092, -0.003, -4.639], [-8.094, 3.247, -4.675], [-6.478, 2.62, -3.74], [-6.478, 0.64, -3.74], [-3.239, 2.62, -3.74], [-3.239, 0.64, -3.74], [0.0, 2.62, -3.74], [0.0, 0.64, -3.74], [-3.239, 0.008, -1.87], [-3.239, 3.253, -1.87], [0.0, 0.008, -1.87], [0.0, 3.253, -1.87], [-6.478, 0.008, -1.87], [-6.478, 3.253, -1.87], [-4.858, 2.62, -0.935], [-4.858, 0.64, -0.935], [-1.619, 2.62, -0.935], [-1.619, 0.64, -0.935], [-8.097, 2.62, -0.935], [-8.097, 0.64, -0.935], [-1.619, 0.008, 0.935], [-1.619, 3.253, 0.935], [-8.097, 0.008, 0.935], [-8.097, 3.253, 0.935], [-4.858, 0.008, 0.935], [-4.858, 3.253, 0.935], [-3.239, 2.62, 1.87], [-3.239, 0.64, 1.87], [0.0, 2.62, 1.87], [0.0, 0.64, 1.87], [-6.478, 2.62, 1.87], [-6.478, 0.64, 1.87], [0.0, 0.008, 3.74], [0.0, 3.253, 3.74], [-6.478, 0.008, 3.74], [-6.478, 3.253, 3.74], [-3.239, 0.008, 3.74], [-3.239, 3.253, 3.74], [-1.626, 2.612, 4.661], [-1.606, 0.63, 4.695], [-8.1, 2.602, 4.649], [-8.103, 0.621, 4.7], [-4.85, 2.611, 4.644], [-4.864, 0.639, 4.656], [-4.904, 5.236, 6.529], [-1.554, 5.219, 6.571], [-4.819, 3.261, 6.502], [-1.644, 3.237, 6.539], [-8.139, 3.223, 6.524], [-8.123, 5.207, 6.579], [-3.242, 0.646, 7.359], [-6.457, 2.62, 7.335], [-0.048, 2.521, 7.406], [-3.246, 2.609, 7.484], [-6.503, 0.66, 7.475], [-9.684, 0.556, 7.647], [-3.231, 5.249, 9.198], [-6.376, 3.431, 9.137], [-0.111, 3.27, 9.223], [-3.335, 3.283, 9.427], [-6.714, 0.193, 9.447], [-8.079, 2.539, 9.812], [-0.019, 5.214, 9.815], [-1.702, 0.949, 9.888], [-4.819, 0.732, 10.04], [-5.058, 2.65, 10.442], [-1.734, 2.756, 10.616], [-0.815, 4.28, 11.5], [-7.652, 1.148, 11.708], [-4.945, -0.01, 11.872], [-7.69, 3.871, 11.883], [-6.232, 4.432, 13.83], [-3.767, 3.166, 13.144], [-1.29, 4.384, 13.4], [-1.28, 1.762, 13.904], [-6.063, 1.849, 13.865], [-8.615, 2.91, 13.933], [-8.644, 5.57, 13.983], [-3.64, 5.831, 13.872], [-2.186, 2.945, 16.041], [-7.035, 5.602, 16.129], [-9.439, 1.662, 16.231], [-4.584, 4.208, 15.934], [-9.572, 4.27, 16.092], [-4.576, 1.613, 16.161], [-2.178, 5.574, 16.091], [-7.029, 2.98, 16.131], [-10.354, 5.624, 18.425], [-5.491, 2.952, 18.318], [-7.992, 4.302, 18.276], [-3.016, 1.665, 18.427], [-7.893, 1.671, 18.473], [-3.109, 4.271, 18.25], [-10.349, 2.991, 18.398], [-5.496, 5.586, 18.334]]}}], "notes_on_the_results": {"notes": ["in cell 1 one or more of the contact's atoms have at least four O neighbours, as in their oxide, which the mixed layer's thickness can miss; the barrier is that of this reacted interface", "at electron barriers under 0.37 eV the Fermi level is inside r²SCAN's own conduction band, whose electrons may hold the barrier up", "in its cell the two crystals have mixed, so the interface isn't abrupt: the barrier there is that of the mixed layer found, and not of the contact's own crystal and face, and the interface energy includes the heat of that reaction, as far as this thin cell and short search let it go", "the search could add or remove atoms at the chemical potentials given, as if from a reservoir, and the interface energy includes what that gained; had the two crystals been their only source, with pure elements left over, the same cells would give 0.23 J/m², or less if those elements reacted in turn"]}, "run_times": ["structure search with the learned potential PET-MAD (138 atoms): 496 s on 16 vCPUs (AMD EPYC).", "r²SCAN relaxation in our DFT code (138 atoms): 260 s on 16 vCPUs (Intel Xeon).", "r²SCAN single point in our DFT code (138 atoms): 1,882 s on 16 vCPUs (Intel Xeon)."]}